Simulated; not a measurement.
{"formula": "YMg2Cr3S8", "space_group": "R-3m", "property": "effective masses", "method": {"name": "r²SCAN without spin–orbit coupling or phonons, as the bare bands' conductivity masses, averaged over each edge's carriers at 300 K", "program": "The DFT code and BoltzTraP2 26.3.1", "known_error": "We have no test on magnets or on bands as narrow as its holes', whose masses depend strongly on the functional, and whose real carriers often hop as small polarons."}, "notes": ["A carrier's mass is the harmonic mean over directions.", "The distance to the next band is the least at one k-point, among the states within 0.1 eV of the edge.", "The moments are held in their order, which a real crystal may have lost at 300 K. Another order, even of nearly the same energy, can halve or double a heavy mass.", "The remaining notes are on the crystal's structure and ground state.", "r²SCAN can choose the wrong magnetic order, or give one to a crystal that really has none."], "caution": "The crystal's structure or ground state is in some doubt; see the notes after the results.", "values": {"electron_mass_mₑ": 1.2, "electron_masses_by_direction_mₑ": {"in the ab plane": 0.84, "along c": 17}, "electron_density_of_states_mass_mₑ": 3.7, "effective_density_of_conduction_states_at_300_K_per_cm3": 1.8e+20, "distance_to_the_next_conduction_band_of_its_spin_eV": 0.06, "hole_mass_mₑ": 3.8, "hole_masses_by_direction_mₑ": {"in the ab plane": 3.9, "along c": 3.8}, "hole_density_of_states_mass_mₑ": 9.2, "effective_density_of_valence_states_at_300_K_per_cm3": 7e+20, "distance_to_the_next_valence_band_of_its_spin_eV": 0.03}, "structure": {"cell": {"a": 7.322, "c": 18.297}, "sites": [["Y", "3a", 0, 0, 0], ["Mg", "6c", 0, 0, 0.3755], ["Cr", "9d", 0.5, 0, 0.5], ["S", "6c", 0, 0, 0.2374], ["S", "18h", 0.1587, 0.8413, 0.0961]], "relaxed_in": "r²SCAN", "starting_structure": "a calculated one from the Materials Project"}, "ground_state": {"method": "r²SCAN", "program": "dft", "energy_above_hull_meV_per_atom": 53, "magnetic_order": "antiferromagnetic"}, "notes_on_the_results": {"notes": ["The magnetic cell is twice as large as the crystal's primitive cell. That folds the bands, so the next band can be the same one, brought from another wavevector.", "The remaining notes are on the crystal's structure and ground state.", "Without a U, the gap in r²SCAN of a compound with moments on an open d shell can be several times too narrow."]}, "run_times": {"this_property": ["r²SCAN single point with band energies, 7 runs (28 atoms, 75 k-points, spin-polarised): from 14 s (bands at 1 k-point) to 3.1 min (bands at 320 k-points) on 16 vCPUs (AMD EPYC), summing to 11 min.", "BoltzTraP2, band interpolation and Boltzmann transport (28 atoms, 26 bands, 474 irreducible k-points): 12 s on 4 vCPUs (Intel Xeon).", "Together these used 2.8 vCPU-hours."]}}